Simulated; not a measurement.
{"formula": "MnPa6Cl15", "space_group": "Fmm2", "property": "orbital make-up of the electronic states", "method": {"name": "r²SCAN+U+rVV10 (U = 1.7 eV on Mn), with Löwdin's projections of the states", "program": "our DFT code", "known_error": "In our tests on eleven compounds of Cr to Ni, VASP's U, which acts on other orbitals than our DFT code's, gave the d states 1 to 9 points more of the valence edge, in one made the lowest empty state another band's, and moved the d states' centre up by up to 0.4 eV and the anion's p down by up to 0.6 in the five where those were compared, while another choice of orbitals often changes a share by 10 to 60% of itself."}, "notes": ["Our DFT code projects the states on free atoms' orbitals, made orthogonal by Löwdin's method, and our own script averages over energy, so counts and shares are approximate.", "A shell's centre is the mean energy of the middle 80% of its filled states, over all its element's atoms, and its marks are the means around their 10% and 90% points. Its count includes its share of the bonds, so a formally empty shell has one too.", "Energies are from the valence-band top, and states are counted down to −12 eV, or −17 for Pa 6d and Cl 3p. A shell may have gaps between its marks, so its centre is a mean and needn't be a level. Weight in a distant band can pull a mark far out, and the centre too.", "The U lowers the filled states of the shell that it acts on and raises the empty ones, so these figures depend on its size.", "In reality the 5f states of Pa are much changed by spin–orbit coupling and by correlation, which are left out, so their figures are only a rough guide.", "The shares of the highest filled and the lowest empty state are means over any states that are degenerate with them. Those within 0.3 eV can differ, since a flatter band nearby can outweigh that state.", "The rest of the states lies in shells that aren't named, such as most elements' outer s, or in no orbital, as between the atoms. Most metals' empty p shells aren't projected on, so their neighbours' counts and shares take in part of that weight.", "The d shell of Pa is wide enough to take in part of the neighbours' states, so its weight in the filled states can be too high.", "The remaining notes are on the crystal's structure and ground state.", "Few compounds of Pa have been made, so a missing competing phase is likelier than usual.", "A partly filled 5f shell has several states in r²SCAN, and a calculation can end in one that is up to 0.1 eV per atom above the lowest, with another gap and another ranking of the magnetic orders. An order of the 5f electrons can distort a crystal far more here than it really does: in our tests it strained a cubic one by 3.5%.", "r²SCAN puts the filled 5f levels of protactinium too high and the empty ones too low, so the real gap may be much wider than r²SCAN's, as it was by 1.5 to 2 eV in our tests of three dioxides.", "r²SCAN+U+rVV10 can choose the wrong magnetic order, or give one to a crystal that really has none."], "caution": "The crystal's structure or ground state is in some doubt; see the notes after the results.", "values": {"filled_shells": {"Mn 3d": {"electrons_per_atom": 5.7, "centre_eV": -2.18, "lower_mark_eV": -2.8, "upper_mark_eV": -1.1}, "Pa 6d": {"electrons_per_atom": 2.2, "centre_eV": -4.03, "lower_mark_eV": null, "upper_mark_eV": -0.5}, "Pa 5f": {"electrons_per_atom": 1.8, "centre_eV": -1.35, "lower_mark_eV": -5.0, "upper_mark_eV": -0.2}, "Cl 3p": {"electrons_per_atom": 5.2, "centre_eV": -5.17, "lower_mark_eV": -6.2, "upper_mark_eV": -4.4}}, "shares_within_0.3_eV_of_the_valence_band_top_percent": {"Pa 5f": 84, "Pa 6d": 11, "Cl 3p": 2, "the rest": 2}, "shares_within_0.3_eV_of_the_conduction_band_bottom_percent": {"Pa 5f": 82, "Pa 6d": 7, "Mn 3d": 5, "Cl 3p": 3, "the rest": 3}, "shares_of_the_highest_filled_state_percent": {"Pa 5f": 59, "Pa 6d": 27, "Cl 3p": 9, "the rest": 4}, "shares_of_the_lowest_empty_state_percent": {"Pa 5f": 85, "Mn 3d": 10, "Pa 6d": 2, "Cl 3p": 1, "the rest": 2}, "other_spins_edge_below_the_valence_band_top_eV": 0.27, "other_spins_edge_above_the_conduction_band_bottom_eV": 0.24, "top_and_bottom_have_opposite_spins": false}, "structure": {"cell": {"a": 10.257, "b": 15.837, "c": 15.821}, "sites": [["Mn", "4a", 0, 0, 0], ["Pa", "8c", 0, 0.1258, 0.1244], ["Pa", "8c", 0, 0.1256, 0.8731], ["Pa", "8d", 0.23, 0, 0.9982], ["Cl", "4a", 0, 0, 0.2447], ["Cl", "4a", 0, 0, 0.4973], ["Cl", "4a", 0, 0, 0.7526], ["Cl", "8c", 0, 0.2461, 0.9987], ["Cl", "8c", 0, 0.2495, 0.2491], ["Cl", "16e", 0.2366, 0.1228, 0.3754], ["Cl", "16e", 0.2369, 0.1232, 0.6215]], "relaxed_in": "r²SCAN+U+rVV10 (U = 1.7 eV on Mn)", "starting_structure": "a calculated one from the Alexandria database"}, "ground_state": {"method": "r²SCAN+U+rVV10", "program": "our DFT code", "energy_above_hull_meV_per_atom": 146, "magnetic_order": "ferrimagnetic"}, "notes_on_the_results": {"notes": ["Part of Pa 6d lies far down, among the s bands, which pull its lower mark down to −9.1 eV, so that isn't given as a value.", "The remaining notes are on the crystal's structure and ground state.", "The crystal's structure is within 0.1 Å of space group I4/mmm.", "The crystal's relaxation began in space group Im-3m with 22 atoms in the primitive cell, and didn't keep that symmetry.", "The lowest calculated mixture of competing phases rests on the fitted energy of Mn, with which that metal's compounds are usually off by 0.1 eV for each of its atoms, and seldom by over 0.3. Alloys and other metal-rich compounds of Mn are left out in r²SCAN+U+rVV10, and one of them might lower the mixture.", "The ground state's moments on protactinium are the spins alone, without the orbital moments that spin–orbit coupling brings. The real moments on protactinium, and their order, may be quite different, or they may vanish.", "Against the structure on which the magnetic orders were first compared, the lowest one's relaxation strains the crystal by up to 5.3% and shifts atoms by up to 0.15 Å.", "The electrons with a U may settle in several states, and this is the lowest that a search found in this cell."]}, "run_times": {"this_property": ["Our DFT code, r²SCAN+U+rVV10 single point with density of states (22 atoms, 4×4×4 k-mesh, 8×8×8 k-mesh for the density of states, spin-polarised): 8.7 min on 16 vCPUs (Intel Xeon)."]}}